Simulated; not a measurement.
{"material": "Zn", "structure_type": "space group P6_3/mmc", "space_group": "P6_3/mmc (194)", "method": "Plane-wave PAW DFT, on a perfect, fully ordered crystal. r²SCAN, PBEsol and RPBE each relaxed it at 0 K within its space group, and searched its primitive cell for a lower electronic or magnetic state. Each keeps its own lattice. The main method is r²SCAN, whose lattice and moments any further method takes, with no such search. Spin–orbit coupling is left out unless it's named. The linearised Boltzmann equation was solved with harmonic phonons and their couplings from density-functional perturbation theory. It leaves out thermal expansion, anharmonicity, defects, and scattering by other electrons or by spins. A mean resistivity is that of the mean conductivity. A mean free path is the Fermi surface's ρλ over the resistivity, unless it's weighted by the current.", "lab_check": "This method passed its lab check on elemental metals. At room temperature the main method differed from the measured phonon-limited resistivities of 7 nonmagnetic cubic metals by 8% on average (6 too low), and gave no value for one hexagonal one. In the one magnet, whose scattering by spins it leaves out, it was 55% too low. It differed from less certain values for Ru by 13% on average (all too low).", "conventional_cell_by_method": {"r²SCAN": {"a_A": 2.6079, "c_A": 4.9065}, "PBEsol": {"a_A": 2.6103, "c_A": 4.7972}, "RPBE": {"a_A": 2.6749, "c_A": 5.1679}}, "primitive_cell_in_r²SCAN": {"vectors_A": [[2.6079, 0.0, 0.0], [-1.304, 2.2585, 0.0], [0.0, 0.0, 4.9065]], "fractional_sites": [["Zn", 0.3333, 0.6667, 0.25], ["Zn", 0.6667, 0.3333, 0.75]]}, "by_method": {"r²SCAN": {"resistivity_uohm_cm": {"295 K": {"along a": 6.58, "along c": 8.41, "mean": 7.09}, "373 K": {"along a": 8.4, "along c": 10.7, "mean": 9.05}, "673 K": {"along a": 15.3, "along c": 19.4, "mean": 16.5}}, "at_295_K": {"mean_free_path_nm": {"along a": 15.8, "along c": 9.49}, "current_weighted_mean_free_path_nm": {"along a": 16.1, "along c": 11.3}}, "on_the_0_K_Fermi_surface": {"electron_phonon_coupling": 0.532, "transport_coupling": {"along a": 0.432, "along c": 0.82}, "log_mean_phonon_meV": 9.4, "squared_plasma_energy_eV2": {"along a": 73.5, "along c": 108.0}}}, "PBEsol": {"resistivity_uohm_cm": {"295 K": {"along a": 5.2, "along c": 5.88, "mean": 5.41}, "373 K": {"along a": 6.64, "along c": 7.46, "mean": 6.89}, "673 K": {"along a": 12.1, "along c": 13.5, "mean": 12.5}}, "at_295_K": {"mean_free_path_nm": {"along a": 19.8, "along c": 12.7}, "current_weighted_mean_free_path_nm": {"along a": 20.2, "along c": 14.7}}, "on_the_0_K_Fermi_surface": {"electron_phonon_coupling": 0.41, "transport_coupling": {"along a": 0.339, "along c": 0.585}, "log_mean_phonon_meV": 11.0, "squared_plasma_energy_eV2": {"along a": 73.2, "along c": 110.0}}}, "RPBE": {"resistivity_uohm_cm": {"295 K": {"along a": 7.31, "along c": 10.3, "mean": 8.1}, "373 K": {"along a": 9.33, "along c": 13.1, "mean": 10.3}, "673 K": {"along a": 17.1, "along c": 23.9, "mean": 18.9}}, "at_295_K": {"mean_free_path_nm": {"along a": 13.6, "along c": 8.72}, "current_weighted_mean_free_path_nm": {"along a": 13.5, "along c": 10.6}}, "on_the_0_K_Fermi_surface": {"electron_phonon_coupling": 0.622, "transport_coupling": {"along a": 0.473, "along c": 0.824}, "log_mean_phonon_meV": 8.0, "squared_plasma_energy_eV2": {"along a": 74.3, "along c": 89.3}}}}, "mean_resistivity_at_295_K": {"range_across_methods_as_percent_of_their_mean": 39.0, "over_copper's_in_the_same_functional": {"r²SCAN": 4.28, "PBEsol": 3.34, "RPBE": 4.34}}, "convergence_in_r²SCAN_at_295_K": {"meshes": {"electrons": [24, 24, 12], "phonons": [6, 6, 3], "scattering": [24, 24, 12]}, "compared_with": {"electrons": [36, 36, 20], "phonons": [9, 9, 5], "scattering": [34, 34, 18]}, "largest_change_of_the_resistivity_along_an_axis_percent": 0.9}, "run_times": ["r²SCAN relaxation of the crystal, with a search for lower electronic states, in the DFT code (2 atoms): 45 s on 32 vCPUs (Intel Xeon).", "PBEsol relaxation of the crystal, with a search for lower electronic states, in the DFT code (2 atoms): 21 s on 32 vCPUs (Intel Xeon).", "RPBE relaxation of the crystal, with a search for lower electronic states, in the DFT code (2 atoms): 18 s on 32 vCPUs (Intel Xeon).", "r²SCAN phonons and phonon-limited resistivity, in the DFT code, 2 runs (2 atoms): 41 to 42 s each on one H100.", "PBEsol phonons and phonon-limited resistivity, in the DFT code, 2 runs (2 atoms): 39 to 49 s each on one H100.", "RPBE phonons and phonon-limited resistivity, in the DFT code, 2 runs (2 atoms): 40 to 56 s each on one H100.", "r²SCAN phonons and phonon-limited resistivity, in the DFT code (2 atoms): 877 s on 32 vCPUs (AMD EPYC)."]}